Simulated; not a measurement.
{"formula": "Nb5Ga3", "space_group": "I4/mcm", "property": "relaxed structure and ground state", "method": {"name": "r²SCAN", "program": "ABINIT 10.8.3", "in_general": "The crystal is relaxed with density functional theory in ABINIT, a plane-wave PAW code, using r²SCAN, a meta-GGA functional, with spin. DFT starts from a learned potential's guess (PET-MAD or PET-OMat) where that lies near the starting structure, and from the starting structure too where the guess goes far. A few collinear magnetic orders are tried wherever a moment survives, and the relaxation keeps the starting symmetry unless such an order lowers it. All this is at 0 K, for perfectly ordered crystals, without zero-point energy, spin–orbit coupling, a Hubbard U or long-range dispersion forces. ABINIT's PAW files are the JTH set, which was made with PBE."}, "structure": {"cell": {"a": 10.311, "c": 5.054}, "sites": [["Nb", "4b", 0, 0.5, 0.25], ["Nb", "16k", 0.0763, 0.2209, 0], ["Ga", "4a", 0, 0, 0.25], ["Ga", "8h", 0.165, 0.665, 0]], "relaxed_in": "r²SCAN", "starting_structure": "a calculated one from the Alexandria database", "before_relaxation": {"space_group": "I4/mcm", "cell": {"a": 10.311, "c": 5.068}, "sites": [["Nb", "4b", 0, 0.5, 0.25], ["Nb", "16k", 0.0754, 0.2207, 0], ["Ga", "4a", 0, 0, 0.25], ["Ga", "8h", 0.1652, 0.6652, 0]]}}, "values": {"volume_Å3_per_atom": 16.79, "density_g_per_cm3": 8.33, "formation_energy_eV_per_atom": -0.41, "band_gap_eV": 0.0, "magnetic_order": "none"}, "notes_on_the_results": {"notes": ["Relaxed Nb₅Ga₃: space group I4/mcm, 16 atoms in the primitive cell, 16.79 Å³ per atom, 8.33 g/cm³", "Neighbours: Nb1 has 10 Nb (2 at 2.53 and 8 at 3.24 Å) and 4 Ga at 2.72 Å. Nb2 has 6 Ga at 2.72 to 2.93 Å and 9 Nb at 2.96 to 3.41 Å. Ga1 has 2 Ga at 2.53 Å and 8 Nb at 2.72 Å. Ga2 has 10 Nb at 2.72 to 2.93 Å.", "Formation energy: −0.410 eV per atom, from bcc Nb (space group Im-3m) and α-Ga (space group Cmce).", "Magnetism: no moments. No lower state came from starting with parallel spins.", "Band gap (r²SCAN): none, so it is a metal. The density of states at the Fermi level, averaged over about 0.1 eV, is 0.51 per eV per atom."]}, "run_times": {"this_calculation": ["The learned potential PET-MAD, first guess at the structure, which DFT may not use (16 atoms): 9 s on 4 vCPUs (Intel Xeon).", "ABINIT, r²SCAN single point, 4 runs (16 atoms): from 5.7 min (81 k-points, light settings) to 14 min (81 k-points, spin-polarised, light settings) on 16 vCPUs, summing to 39 min.", "The learned potential PET-OMat, finite-difference Hessian to precondition DFT's relaxation (16 atoms): 9 s on 4 vCPUs (Intel Xeon).", "ABINIT, r²SCAN relaxation (16 atoms, 81 k-points, 2 steps): 20 min on 16 vCPUs (Intel Xeon).", "ABINIT, r²SCAN single point with band energies (16 atoms, 160 k-points, bands at 67 k-points): 17 min on 16 vCPUs (AMD EPYC).", "Together these used 20 vCPU-hours."]}}